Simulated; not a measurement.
{"formula": "La2SiO4(CN2)", "space_group": "P-1", "property": "infrared spectrum", "method": {"name": "r²SCAN, from the harmonic vibrations at Γ and the Born charges", "program": "dft", "known_error": "In our tests of r²SCAN on 200 measured infrared and Raman lines of 41 crystals, half of the frequencies were within 1.6% and nine in ten within 7%, soft ones worst, but no intensity was compared with a measurement."}, "notes": ["By symmetry, the optical modes are 30Ag, seen in Raman spectra alone; and 27Au, seen in infrared spectra alone.", "Only a few kinds of bond are examined in naming a mode's motion, so it may also stretch others.", "The lines are at their harmonic, transverse frequencies. Stability away from Γ wasn't calculated. Intensities are areas, averaged over directions and for a mole of the formula as it's written. A relative one has the largest as 100, and is null where symmetry forbids the line. Only the main shares of the kinetic energy are given.", "The remaining notes are on the crystal's structure and ground state.", "The gap in r²SCAN is typically 20 to 30% too narrow, by our tests."], "values": {"infrared_active_lines": 27, "strongest_line_cm-1": 2035, "its_intensity_km_per_mol": 4187, "total_intensity_km_per_mol": 10386, "highest_polar_longitudinal_frequency_cm-1": 2121, "lines": [{"frequency_cm-1": 59, "symmetry": "Ag", "relative_intensity": null, "raman_active": true, "kinetic_energy": "La 80%"}, {"frequency_cm-1": 87, "symmetry": "Ag", "relative_intensity": null, "raman_active": true, "kinetic_energy": "La 78%"}, {"frequency_cm-1": 89, "symmetry": "Au", "relative_intensity": 3, "raman_active": false, "kinetic_energy": "N 69%, C 18%", "motion": "shifts CN₂ groups"}, {"frequency_cm-1": 98, "symmetry": "Au", "relative_intensity": 0, "raman_active": false, "kinetic_energy": "La 87%"}, {"frequency_cm-1": 102, "symmetry": "Ag", "relative_intensity": null, "raman_active": true, "kinetic_energy": "La 79%"}, {"frequency_cm-1": 108, "symmetry": "Ag", "relative_intensity": null, "raman_active": true, "kinetic_energy": "La 81%"}, {"frequency_cm-1": 115, "symmetry": "Au", "relative_intensity": 0, "raman_active": false, "kinetic_energy": "La 89%"}, {"frequency_cm-1": 129, "symmetry": "Ag", "relative_intensity": null, "raman_active": true, "kinetic_energy": "La 72%"}, {"frequency_cm-1": 136, "symmetry": "Au", "relative_intensity": 0, "raman_active": false, "kinetic_energy": "La 64%, O 21%"}, {"frequency_cm-1": 146, "symmetry": "Ag", "relative_intensity": null, "raman_active": true, "kinetic_energy": "La 77%"}, {"frequency_cm-1": 156, "symmetry": "Ag", "relative_intensity": null, "raman_active": true, "kinetic_energy": "O 56%, La 36%"}, {"frequency_cm-1": 156, "symmetry": "Au", "relative_intensity": 4, "raman_active": false, "kinetic_energy": "O 47%, La 36%", "motion": "stretches La–O"}, {"frequency_cm-1": 168, "symmetry": "Au", "relative_intensity": 7, "raman_active": false, "kinetic_energy": "O 47%, La 22%, N 18%"}, {"frequency_cm-1": 171, "symmetry": "Ag", "relative_intensity": null, "raman_active": true, "kinetic_energy": "N 55%, La 24%"}, {"frequency_cm-1": 181, "symmetry": "Ag", "relative_intensity": null, "raman_active": true, "kinetic_energy": "O 78%", "motion": "stretches La–O"}, {"frequency_cm-1": 186, "symmetry": "Au", "relative_intensity": 13, "raman_active": false, "kinetic_energy": "O 35%, La 24%, N 23%", "motion": "stretches La–O"}, {"frequency_cm-1": 204, "symmetry": "Ag", "relative_intensity": null, "raman_active": true, "kinetic_energy": "N 54%, O 23%"}, {"frequency_cm-1": 214, "symmetry": "Ag", "relative_intensity": null, "raman_active": true, "kinetic_energy": "O 34%, N 34%, La 16%"}, {"frequency_cm-1": 215, "symmetry": "Au", "relative_intensity": 8, "raman_active": false, "kinetic_energy": "O 63%, N 18%", "motion": "stretches La–O"}, {"frequency_cm-1": 228, "symmetry": "Au", "relative_intensity": 1, "raman_active": false, "kinetic_energy": "O 78%", "motion": "turns SiO₄ groups"}, {"frequency_cm-1": 233, "symmetry": "Ag", "relative_intensity": null, "raman_active": true, "kinetic_energy": "O 51%, N 29%"}, {"frequency_cm-1": 242, "symmetry": "Au", "relative_intensity": 4, "raman_active": false, "kinetic_energy": "N 59%, O 23%"}, {"frequency_cm-1": 242, "symmetry": "Ag", "relative_intensity": null, "raman_active": true, "kinetic_energy": "O 65%", "motion": "stretches La–O"}, {"frequency_cm-1": 246, "symmetry": "Au", "relative_intensity": 19, "raman_active": false, "kinetic_energy": "O 51%, La 25%", "motion": "stretches La–O"}, {"frequency_cm-1": 259, "symmetry": "Ag", "relative_intensity": null, "raman_active": true, "kinetic_energy": "N 40%, O 38%"}, {"frequency_cm-1": 260, "symmetry": "Au", "relative_intensity": 2, "raman_active": false, "kinetic_energy": "O 52%, N 28%", "motion": "stretches La–O"}, {"frequency_cm-1": 266, "symmetry": "Ag", "relative_intensity": null, "raman_active": true, "kinetic_energy": "O 39%, N 32%", "motion": "stretches La–O"}, {"frequency_cm-1": 269, "symmetry": "Au", "relative_intensity": 3, "raman_active": false, "kinetic_energy": "N 40%, O 35%, C 16%"}, {"frequency_cm-1": 273, "symmetry": "Ag", "relative_intensity": null, "raman_active": true, "kinetic_energy": "O 62%, N 15%", "motion": "stretches La–O"}, {"frequency_cm-1": 326, "symmetry": "Au", "relative_intensity": 2, "raman_active": false, "kinetic_energy": "N 70%, O 23%", "motion": "turns CN₂ groups"}, {"frequency_cm-1": 336, "symmetry": "Ag", "relative_intensity": null, "raman_active": true, "kinetic_energy": "N 78%, O 19%", "motion": "turns CN₂ groups"}, {"frequency_cm-1": 361, "symmetry": "Ag", "relative_intensity": null, "raman_active": true, "kinetic_energy": "O 93%", "motion": "bends SiO₄ groups"}, {"frequency_cm-1": 374, "symmetry": "Au", "relative_intensity": 1, "raman_active": false, "kinetic_energy": "O 79%", "motion": "bends SiO₄ groups"}, {"frequency_cm-1": 439, "symmetry": "Ag", "relative_intensity": null, "raman_active": true, "kinetic_energy": "O 89%", "motion": "bends SiO₄ groups"}, {"frequency_cm-1": 461, "symmetry": "Au", "relative_intensity": 0, "raman_active": false, "kinetic_energy": "O 91%", "motion": "bends SiO₄ groups"}, {"frequency_cm-1": 475, "symmetry": "Au", "relative_intensity": 4, "raman_active": false, "kinetic_energy": "O 73%, Si 25%", "motion": "bends SiO₄ groups"}, {"frequency_cm-1": 497, "symmetry": "Ag", "relative_intensity": null, "raman_active": true, "kinetic_energy": "O 76%, Si 23%", "motion": "bends SiO₄ groups"}, {"frequency_cm-1": 502, "symmetry": "Au", "relative_intensity": 5, "raman_active": false, "kinetic_energy": "O 75%, Si 23%", "motion": "bends SiO₄ groups"}, {"frequency_cm-1": 510, "symmetry": "Ag", "relative_intensity": null, "raman_active": true, "kinetic_energy": "O 75%, Si 22%", "motion": "bends SiO₄ groups"}, {"frequency_cm-1": 554, "symmetry": "Au", "relative_intensity": 5, "raman_active": false, "kinetic_energy": "O 69%, Si 28%", "motion": "bends SiO₄ groups"}, {"frequency_cm-1": 562, "symmetry": "Ag", "relative_intensity": null, "raman_active": true, "kinetic_energy": "O 74%, Si 23%", "motion": "bends SiO₄ groups"}, {"frequency_cm-1": 654, "symmetry": "Au", "relative_intensity": 1, "raman_active": false, "kinetic_energy": "C 69%, N 31%", "motion": "bends CN₂ groups"}, {"frequency_cm-1": 658, "symmetry": "Ag", "relative_intensity": null, "raman_active": true, "kinetic_energy": "C 68%, N 31%", "motion": "bends CN₂ groups"}, {"frequency_cm-1": 677, "symmetry": "Au", "relative_intensity": 2, "raman_active": false, "kinetic_energy": "C 65%, N 34%", "motion": "bends CN₂ groups"}, {"frequency_cm-1": 677, "symmetry": "Ag", "relative_intensity": null, "raman_active": true, "kinetic_energy": "C 66%, N 34%", "motion": "bends CN₂ groups"}, {"frequency_cm-1": 836, "symmetry": "Au", "relative_intensity": 6, "raman_active": false, "kinetic_energy": "O 78%, Si 22%", "motion": "stretches Si–O"}, {"frequency_cm-1": 842, "symmetry": "Ag", "relative_intensity": null, "raman_active": true, "kinetic_energy": "O 80%, Si 20%", "motion": "stretches Si–O"}, {"frequency_cm-1": 859, "symmetry": "Au", "relative_intensity": 12, "raman_active": false, "kinetic_energy": "O 77%, Si 23%", "motion": "stretches Si–O"}, {"frequency_cm-1": 870, "symmetry": "Au", "relative_intensity": 22, "raman_active": false, "kinetic_energy": "O 57%, Si 43%", "motion": "stretches Si–O antisymmetrically"}, {"frequency_cm-1": 871, "symmetry": "Ag", "relative_intensity": null, "raman_active": true, "kinetic_energy": "O 74%, Si 25%", "motion": "stretches Si–O"}, {"frequency_cm-1": 895, "symmetry": "Ag", "relative_intensity": null, "raman_active": true, "kinetic_energy": "O 58%, Si 41%", "motion": "stretches Si–O antisymmetrically"}, {"frequency_cm-1": 985, "symmetry": "Ag", "relative_intensity": null, "raman_active": true, "kinetic_energy": "O 55%, Si 44%", "motion": "stretches Si–O antisymmetrically"}, {"frequency_cm-1": 999, "symmetry": "Au", "relative_intensity": 24, "raman_active": false, "kinetic_energy": "O 57%, Si 42%", "motion": "stretches Si–O antisymmetrically"}, {"frequency_cm-1": 1313, "symmetry": "Au", "relative_intensity": 0, "raman_active": false, "kinetic_energy": "N 100%", "motion": "stretches C–N symmetrically"}, {"frequency_cm-1": 1315, "symmetry": "Ag", "relative_intensity": null, "raman_active": true, "kinetic_energy": "N 100%", "motion": "stretches C–N symmetrically"}, {"frequency_cm-1": 2035, "symmetry": "Au", "relative_intensity": 100, "raman_active": false, "kinetic_energy": "C 72%, N 28%", "motion": "stretches C–N antisymmetrically"}, {"frequency_cm-1": 2047, "symmetry": "Ag", "relative_intensity": null, "raman_active": true, "kinetic_energy": "C 71%, N 29%", "motion": "stretches C–N antisymmetrically"}]}, "structure": {"cell": {"a": 6.55, "b": 6.817, "c": 6.833, "alpha": 86.99, "beta": 73.47, "gamma": 74.4}, "sites": [["La", "2i", 0.0471, 0.1785, 0.2148], ["La", "2i", 0.4376, 0.2658, 0.6721], ["Si", "2i", 0.4545, 0.7999, 0.8133], ["C", "2i", 0.0618, 0.6799, 0.3047], ["O", "2i", 0.2251, 0.9816, 0.8882], ["O", "2i", 0.3687, 0.1101, 0.3669], ["O", "2i", 0.3856, 0.6348, 0.697], ["O", "2i", 0.4158, 0.2734, 0.0182], ["N", "2i", 0.0228, 0.4325, 0.7601], ["N", "2i", 0.1382, 0.7988, 0.373]], "relaxed_in": "r²SCAN", "starting_structure": "a calculated one from the Open Quantum Materials Database"}, "ground_state": {"method": "r²SCAN", "program": "dft", "energy_above_hull_meV_per_atom": 0, "magnetic_order": "none"}, "notes_on_the_results": {"notes": ["The Born charges, as means over directions and each element's atoms, are 4.18 for La, 3.07 for Si, 1.66 for C, −2.15 for O and −2.24 for N. A line's dipole needn't follow from the mean Born charges, since their principal values run from −0.18 to 5.24 for C, from −3.21 to −1.23 for O and from −4.10 to −0.89 for N."]}, "run_times": {"this_property": ["r²SCAN DFPT Γ-point phonons, permittivity and Born charges with their ground state (20 atoms, 36 k-points, further k-points of its own for the field's response): 62 s on 16 vCPUs (Intel Xeon)."]}}